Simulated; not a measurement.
{"formula": "ZnMnF5", "space_group": "C2/c", "property": "band gap and magnetic moments under pressure", "method": {"name": "r²SCAN+U (U = 1.7 eV on Mn), from cells of slightly less and more volume with the shape and atoms relaxed, at 0 K", "program": "dft", "known_error": "In our tests of r²SCAN on nine mostly stiff crystals without moments, the gap's dE/d ln V was on average 1.0 eV from the measured one and its dE/dP 7 meV per GPa, though a soft crystal's error per GPa can be many times that, and those tests say nothing of a magnet's slopes."}, "notes": ["The remaining notes are on the crystal's structure and ground state.", "In our tests on five chlorides and bromides, the gap in r²SCAN with a U was up to 1.5 eV too narrow. We have tested no fluoride, whose gap may be several eV too narrow.", "r²SCAN+U can choose the wrong magnetic order, or give one to a crystal that really has none."], "caution": "Some of these results are doubtful; see the notes after them.", "values": {"gap_slope_with_pressure_meV_per_GPa": -30.2, "gap_slope_with_log_volume_eV": 1.93, "least_direct_gap_slope_with_log_volume_eV": 1.65, "log_moment_slope_with_log_volume": 0.11, "hydrostatic_bulk_modulus_GPa": 63.9}, "structure": {"cell": {"a": 8.632, "b": 5.965, "c": 7.848, "beta": 118.87}, "sites": [["Zn", "4e", 0, 0.4747, 0.25], ["Mn", "4a", 0, 0, 0], ["F", "4e", 0, 0.1435, 0.25], ["F", "8f", 0.0309, 0.2984, 0.9492], ["F", "8f", 0.2409, 0.0387, 0.642]], "relaxed_in": "r²SCAN+U (U = 1.7 eV on Mn)", "starting_structure": "a calculated one from the Materials Project"}, "ground_state": {"method": "r²SCAN+U", "program": "dft", "energy_above_hull_meV_per_atom": 34, "band_gap_eV": 2.05, "magnetic_order": "antiferromagnetic"}, "notes_on_the_results": {"notes": ["With 2% less and more volume (steps of 0.02 in ln V), and the shape and atoms relaxed, in the same magnetic order, the pressure changes by +1.34 and −1.22 GPa, which is a bulk modulus of 63.9 GPa. Each 1% of volume changes a by 0.29%, b by 0.24% and c by 0.45%, and the angles too.", "The r²SCAN+U gap changes by −36 meV when squeezed and by +41 meV when stretched, so dE/d ln V is 1.93 eV and dE/dP is −30.2 meV per GPa.", "The least direct gap changes by −31 meV when squeezed and by +35 meV when stretched, so its dE/d ln V is 1.65 eV and its dE/dP is −25.8 meV per GPa.", "The integral of the spin density's size, which is 0.59 μB per atom, changes by −0.21% when squeezed and by +0.21% when stretched, so d ln m/d ln V is 0.11.", "In this method a strain lowers the structure's energy, so it is mechanically unstable, and these results are for it with its symmetry kept."]}, "run_times": {"this_property": ["r²SCAN+U relaxation in a fixed cell, 9 runs (28 atoms, 120 k-points, spin-polarised): from 30 s (4 steps) to 51 s (5 steps) on 16 vCPUs (AMD EPYC), summing to 6.1 min.", "r²SCAN+U single point with band energies, 3 runs (28 atoms, 120 k-points, bands at 50 k-points, spin-polarised): 27 to 31 s each on 16 vCPUs (AMD EPYC), summing to 86 s.", "Together these used 2.0 vCPU-hours."]}}